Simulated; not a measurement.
{"subject": "A step of wet etching: the Nb–O bond of NbO(OH)₂–ONbO(OH)₂, attacked in water by H₃PO₄, with 3 further water molecules", "context": "The cluster is a free molecule that stands for one site of Nb₂O₅, with no lattice to hold it. A metal starts with at most four neighbours here, fewer than it has in many solids, and so may react far more easily than its film. Its levels include its uptake of water, which is taken to be fast, so they aren't like for like with a nonmetal's. It can take up only the case's own few waters, which it shares with any second metal, so it may still have too few. The etchant is met in hot phosphoric acid. Clusters and etchants are crossed systematically, so this needn't be a workable etch, and one step's rate isn't a film's etch rate.", "cluster_smiles": "[O]=[Nb]([OH])([OH])[O:2][Nb:1](=[O])([OH])[OH]", "etchant_smiles": "[OH:3]P(O)(O)=O", "numbered_atoms": "1 is the centre, 2 leaves it, and 3 or an atom like it attacks. Protons on N, O, S and halogens are free to move, so the names are of the starting forms.", "total_charge": 0, "method": {"search": "A learned potential (OrbMol-v2), with a correction for the solvent that we fitted to DFT, searched at random for the complexes, intermediates and saddles, with protons passing directly or by way of the other molecules. It kept only paths on which the named etchant breaks the named bond, though a water may bind the centre too, and which leave the cluster's other bonds whole. So an attack by another of the molecules, on another bond or on a capping group may be faster. It also left out structures with a further bridge to a metal, which can be much lower. Most of that search ran on a quicker network that we taught to copy the potential, which then refined the lowest. A second search tried more of the waters on each metal, and other ways of sharing them and their protons, at the minima and saddles of the likelier paths, and a third did so again at those that then seemed to decide the barrier. DFT converged those that seemed clearly lower, and ωB97M-V chose among them. B3LYP-D4 binds each of a metal's ligands about 10 kJ/mol more weakly than ωB97M-V. That, and its liking for H₃O⁺, were then allowed for in choosing those forms, the paths and the side wells. All structures are closed shells, so no path by way of radicals, or of the solid's own electrons and holes, was searched.", "structures_and_vibrations": "B3LYP-D4 in PySCF, in a C-PCM continuum of water with SMD's radii (but at least 2 Å for metals), then converged the lowest candidates, followed each saddle downhill to both its ends by relaxations in short steps, and gave the vibrations, by differences of its forces. Its basis is def2-SVP on H to F, and def2-TZVP on heavier atoms without the main groups' f functions, with diffuse functions on N, chalcogens and halogens. Every structure, vibration and energy here is from DFT or beyond. ", "energies": "Final energies are single points by PySCF, in the def2-TZVPD basis with density fitting, in SMD's continuum of water at 25 °C, with SMD18's radii for Br and I and at least 2 Å for each metal. Elements past Kr have def2's scalar-relativistic core potentials, and there is no other relativity, no spin–orbit coupling and no counterpoise correction. The second continuum is C-PCM, with 1.2 times the van der Waals radii (1.32 Å for H, and at least 2.4 Å for metals) and no surface tensions. The values in a vacuum are on the same structures. There most ions with two or more negative charges don't bind their last electrons, which only the basis holds in. CCSD(T) is a composite estimate of its basis limit in a vacuum, with ωB97M-V's solvation energy added: Hartree–Fock in quadruple zeta, MP2's correlation extrapolated from triple and quadruple zeta (both by PySCF), and Psi4's DLPNO-CCSD(T) less its local MP2 in triple zeta, with its normal cut-offs, but for a tight one on pairs and looser ones on triples. The bases are jun-cc-pV(n+d)Z for H, B to F and Al to Cl, cc-pwCVnZ for the d block, and aug-cc-pwCVnZ less its highest diffuse shell for the heavier p block, with core potentials from Cu on. The d block's outer cores and the heavier p block's d shells are correlated, and other cores are frozen. On 14 small reactions of ours, the local approximation was 0.014 eV (0.6% of their mean size) from canonical CCSD(T) on average, and at most 0.04 eV (3%), and bound every complex a little too weakly.", "charges_and_bond_orders": "Charges, Wiberg's bond orders (both in intrinsic atomic orbitals) and frontier levels are ωB97M-V's in SMD. Atoms are numbered by their lines in that point's own structure, and angles are in degrees.", "free_energies": "A free energy adds to each method's energy the zero-point and thermal terms of a rigid rotor and harmonic oscillator, with Grimme's free-rotor entropy for soft modes, at 1 mol/L. Each state is the lowest arrangement that was found for it, with no symmetry number or entropy of conformers, so values are for one bond. Changes of conformer and of hydrogen bonds, the moves of protons away from an intermediate's centre or within the reactants' and products' complexes, and a metal's uptake of water are all taken to be fast.", "barriers_and_rates": "The barrier is the largest rise in free energy along the path, from the separate reactants, their complex, or any intermediate that is reached before that rise's top. B3LYP-D4, with estimated thermal terms, judges which minima off the path are so reached. But where such a minimum seemed deep enough to raise the barrier, and its way in lay within about 30 kJ/mol of that top, ωB97M-V at 25 °C settles it for all methods. Every method's barrier is along the path that is lowest by ωB97M-V, which needn't be its own lowest. Rates are Eyring's, with no tunnelling or recrossing. The continuum is that of pure water at 25 °C at every temperature, which is a rough stand-in for a hot or concentrated bath, and its own entropy is counted in the energy. Bringing molecules together costs a gas's entropy here, so a barrier from the separate reactants probably grows too fast with temperature, by roughly 15 kJ/mol in 100 K, and these rates give no reliable activation energy."}, "known_errors": "These calculations missed their check against measurements, in every method. On 31 measured rates of molecules in water, ωB97M-V's barriers are 13 kJ/mol (17%) off on average, which is over a hundredfold in rate. It orders 49 of 53 clearly different pairs of molecules' rates rightly, but its differences are about as far off as the measured ones are large. Against 19 etch rates of Si, Ge and their compounds, each taken as one site's barrier, it's 27 kJ/mol (30%) off, and orders only 16 of 21 clear pairs rightly, so it doesn't predict selectivities. Its 22 activation energies are 30 kJ/mol (51%) too low on average. No molecule tested an oxidation, fluoride's attack on Si, or any bond of Si or Ge but Si–O, and nothing tested HfO₂, ZrO₂, a low-k film or any III–V compound but AlN. For metals, ωB97M-V's barriers are 15 kJ/mol (29%) too low on average for eight exchanges on dissolved Al and Ga. Against nine etch rates of metals' oxides they are 44 (54%) too low, and order only 8 of 14 clear pairs rightly. In our own tests, three new searches in place of the one, with an earlier and less thorough way of following them up, moved 102 barriers by 4 kJ/mol (6%) on average, 13 of them by over 10, and by at most 26. Converging and vibrating the structures again in a triple-zeta basis on every atom moved 21 smaller cases' barriers by 1.2 kJ/mol (1.4%) on average, and by at most 4. The forces leave out the grid's response. Adding it, on a finer grid, moved 34 structures' free energies by 0.3 kJ/mol on average (0.4% of a typical barrier), and by at most 3.", "separate_reactants": {"about": "The zero of every level is the cluster alone at 1 mol/L, and the etchant together with its waters at 1 mol/L, each in the continuum. Its metal has taken up no more water there, so the other levels include any that it then binds.", "cluster": {"centre": "Nb6", "centre's_charge": 1.92, "centre's_neighbours": [{"atoms": "Nb6–O5", "group": "O(Nb), which leaves", "length_ang": 1.918, "bond_order": 0.84, "charge": -0.82, "hydrogen_bonds_accepted": 0}, {"atoms": "Nb6–O7", "group": "O", "length_ang": 1.73, "bond_order": 1.8, "charge": -0.72, "hydrogen_bonds_accepted": 0, "angle_from_the_leaving_atom": 108}, {"atoms": "Nb6–O8", "group": "OH", "length_ang": 1.916, "bond_order": 0.9, "charge": -0.81, "hydrogen_bonds_accepted": 0, "angle_from_the_leaving_atom": 110}, {"atoms": "Nb6–O9", "group": "OH", "length_ang": 1.917, "bond_order": 0.9, "charge": -0.81, "hydrogen_bonds_accepted": 0, "angle_from_the_leaving_atom": 110}], "highest_filled_eV": -11.286, "lowest_empty_eV": 0.544}, "etchant_with_its_waters": {"molecules": "H₃PO₄ + 3 H₂O", "highest_filled_eV": -11.023, "imaginary_modes_counted_as_real_per_cm": ["14i"]}}, "mechanism": "binding first: the metal takes a new group, beside its waters or in place of one, and the bond breaks afterwards", "lowest_path_found": [{"point": "the reactants' complex", "molecules": "Nb₂H₁₀O₁₀ + H₃PO₄", "free_energy_at_25_C_kJ_per_mol": {"ωB97M-V": -26.0, "PBE0-D3(BJ)": -14.5, "r²SCAN-D4": -29.9, "LC-ωPBE-D3(BJ)": -25.4, "ωB97M-V in C-PCM": -45.5}, "energy_without_thermal_terms_by_ωB97M-V_kJ_per_mol": -98.0, "centre": "Nb6", "centre's_charge": 1.89, "centre's_neighbours": [{"atoms": "Nb6–O5", "group": "O(Nb), which leaves", "length_ang": 1.936, "bond_order": 0.79, "charge": -0.79, "hydrogen_bonds_accepted": 0}, {"atoms": "Nb6–O7", "group": "O", "length_ang": 1.751, "bond_order": 1.64, "charge": -0.72, "hydrogen_bonds_accepted": 1, "angle_from_the_leaving_atom": 112}, {"atoms": "Nb6–O8", "group": "OH", "length_ang": 1.941, "bond_order": 0.84, "charge": -0.83, "hydrogen_bonds_accepted": 0, "angle_from_the_leaving_atom": 127}, {"atoms": "Nb6–O9", "group": "OH", "length_ang": 1.922, "bond_order": 0.91, "charge": -0.8, "hydrogen_bonds_accepted": 0, "angle_from_the_leaving_atom": 98}, {"atoms": "Nb6–O15", "group": "OH₂", "length_ang": 2.318, "bond_order": 0.25, "charge": -0.74, "hydrogen_bonds_accepted": 0, "angle_from_the_leaving_atom": 78}]}, {"point": "saddle 1", "what": "Between the two ends of its descents, Nb6–O10 forms.", "unstable_mode_per_cm": "82i", "that_mode_mostly_changes": ["Nb6–O10"], "free_energy_at_25_C_kJ_per_mol": {"ωB97M-V": -19.5, "PBE0-D3(BJ)": -0.2, "r²SCAN-D4": -15.7, "LC-ωPBE-D3(BJ)": -17.2, "ωB97M-V in C-PCM": -38.0}, "energy_without_thermal_terms_by_ωB97M-V_kJ_per_mol": -105.0, "centre": "Nb6", "centre's_charge": 1.85, "centre's_neighbours": [{"atoms": "Nb6–O5", "group": "O(Nb), which leaves", "length_ang": 1.967, "bond_order": 0.72, "charge": -0.78, "hydrogen_bonds_accepted": 0}, {"atoms": "Nb6–O7", "group": "OH", "length_ang": 1.946, "bond_order": 0.82, "charge": -0.8, "hydrogen_bonds_accepted": 1, "angle_from_the_leaving_atom": 94}, {"atoms": "Nb6–O8", "group": "O", "length_ang": 1.721, "bond_order": 1.89, "charge": -0.65, "hydrogen_bonds_accepted": 0, "angle_from_the_leaving_atom": 104}, {"atoms": "Nb6–O9", "group": "OH₂", "length_ang": 2.273, "bond_order": 0.29, "charge": -0.71, "hydrogen_bonds_accepted": 0, "angle_from_the_leaving_atom": 82}, {"atoms": "Nb6–O10", "group": "O(P)", "length_ang": 2.904, "bond_order": 0.07, "charge": -1.02, "hydrogen_bonds_accepted": 2, "angle_from_the_leaving_atom": 74}, {"atoms": "Nb6–O16", "group": "OH", "length_ang": 1.999, "bond_order": 0.68, "charge": -0.82, "hydrogen_bonds_accepted": 1, "angle_from_the_leaving_atom": 148}]}, {"point": "intermediate 1", "what": "an intermediate with the bond whole, and a new group other than water on the metal", "molecules": "Nb₂H₁₃PO₁₄", "free_energy_at_25_C_kJ_per_mol": {"ωB97M-V": -62.5, "PBE0-D3(BJ)": -40.8, "r²SCAN-D4": -60.3, "LC-ωPBE-D3(BJ)": -60.9, "ωB97M-V in C-PCM": -80.5}, "energy_without_thermal_terms_by_ωB97M-V_kJ_per_mol": -147.0, "centre": "Nb6", "centre's_charge": 1.8, "centre's_neighbours": [{"atoms": "Nb6–O5", "group": "O(Nb), which leaves", "length_ang": 1.919, "bond_order": 0.85, "charge": -0.76, "hydrogen_bonds_accepted": 0}, {"atoms": "Nb6–O7", "group": "OH", "length_ang": 1.95, "bond_order": 0.85, "charge": -0.82, "hydrogen_bonds_accepted": 0, "angle_from_the_leaving_atom": 100}, {"atoms": "Nb6–O8", "group": "O", "length_ang": 1.738, "bond_order": 1.81, "charge": -0.69, "hydrogen_bonds_accepted": 0, "angle_from_the_leaving_atom": 103}, {"atoms": "Nb6–O9", "group": "OH₂", "length_ang": 2.269, "bond_order": 0.28, "charge": -0.7, "hydrogen_bonds_accepted": 0, "angle_from_the_leaving_atom": 160}, {"atoms": "Nb6–O14", "group": "O(P)", "length_ang": 2.033, "bond_order": 0.54, "charge": -0.95, "hydrogen_bonds_accepted": 0, "angle_from_the_leaving_atom": 93}, {"atoms": "Nb6–O16", "group": "OH₂", "length_ang": 2.43, "bond_order": 0.18, "charge": -0.76, "hydrogen_bonds_accepted": 0, "angle_from_the_leaving_atom": 83}]}, {"point": "saddle 2", "what": "Between the two ends of its descents, Nb6–O5 breaks.", "unstable_mode_per_cm": "59i", "that_mode_mostly_changes": ["O5–Nb6"], "free_energy_at_25_C_kJ_per_mol": {"ωB97M-V": -23.3, "PBE0-D3(BJ)": -10.2, "r²SCAN-D4": -27.3, "LC-ωPBE-D3(BJ)": -24.6, "ωB97M-V in C-PCM": -48.7}, "energy_without_thermal_terms_by_ωB97M-V_kJ_per_mol": -103.0, "centre": "Nb6", "centre's_charge": 1.87, "centre's_neighbours": [{"atoms": "Nb6–O5", "group": "O(Nb), which leaves", "length_ang": 3.449, "bond_order": 0, "charge": -0.68, "hydrogen_bonds_accepted": 1}, {"atoms": "Nb6–O7", "group": "O", "length_ang": 1.722, "bond_order": 1.87, "charge": -0.66, "hydrogen_bonds_accepted": 0, "angle_from_the_leaving_atom": 171}, {"atoms": "Nb6–O9", "group": "OH", "length_ang": 1.922, "bond_order": 0.92, "charge": -0.79, "hydrogen_bonds_accepted": 0, "angle_from_the_leaving_atom": 76}, {"atoms": "Nb6–O13", "group": "O(P)", "length_ang": 2.045, "bond_order": 0.55, "charge": -0.95, "hydrogen_bonds_accepted": 0, "angle_from_the_leaving_atom": 69}, {"atoms": "Nb6–O15", "group": "OH₂", "length_ang": 2.169, "bond_order": 0.39, "charge": -0.73, "hydrogen_bonds_accepted": 0, "angle_from_the_leaving_atom": 72}, {"atoms": "Nb6–O16", "group": "OH", "length_ang": 1.98, "bond_order": 0.72, "charge": -0.81, "hydrogen_bonds_accepted": 1, "angle_from_the_leaving_atom": 85}]}, {"point": "the products' complex", "molecules": "NbH₈PO₉ + NbH₅O₅", "free_energy_at_25_C_kJ_per_mol": {"ωB97M-V": -39.8, "PBE0-D3(BJ)": -23.2, "r²SCAN-D4": -37.9, "LC-ωPBE-D3(BJ)": -39.5, "ωB97M-V in C-PCM": -64.0}, "energy_without_thermal_terms_by_ωB97M-V_kJ_per_mol": -123.9, "centre": "Nb6", "centre's_charge": 1.84, "centre's_neighbours": [{"atoms": "Nb6–O5", "group": "OH(Nb), which leaves", "length_ang": 4.4, "bond_order": 0, "charge": -0.83, "hydrogen_bonds_accepted": 1}, {"atoms": "Nb6–O4", "group": "OH₂", "length_ang": 2.234, "bond_order": 0.31, "charge": -0.72, "hydrogen_bonds_accepted": 0}, {"atoms": "Nb6–O8", "group": "OH", "length_ang": 1.93, "bond_order": 0.9, "charge": -0.8, "hydrogen_bonds_accepted": 0}, {"atoms": "Nb6–O9", "group": "O", "length_ang": 1.749, "bond_order": 1.72, "charge": -0.67, "hydrogen_bonds_accepted": 1}, {"atoms": "Nb6–O13", "group": "O(P)", "length_ang": 2.053, "bond_order": 0.52, "charge": -0.95, "hydrogen_bonds_accepted": 0}, {"atoms": "Nb6–O15", "group": "OH₂", "length_ang": 2.425, "bond_order": 0.19, "charge": -0.76, "hydrogen_bonds_accepted": 0}, {"atoms": "Nb6–O16", "group": "OH", "length_ang": 1.936, "bond_order": 0.88, "charge": -0.81, "hydrogen_bonds_accepted": 0}]}], "barrier": {"at_25_C_kJ_per_mol": {"ωB97M-V": 39.2, "PBE0-D3(BJ)": 30.5, "r²SCAN-D4": 33.0, "LC-ωPBE-D3(BJ)": 36.2, "ωB97M-V in C-PCM": 31.8}, "range_over_the_methods_kJ_per_mol": 8.7, "that_range_as_percent_of_ωB97M-V's_barrier": 22, "by_ωB97M-V_it_runs": "from intermediate 1 to saddle 2", "its_parts_by_ωB97M-V_kJ_per_mol": {"energy_in_a_vacuum": -59.9, "the_continuum": 104.0, "zero_point_energy": -7.3, "thermal_enthalpy": -3.1, "minus_T_times_entropy": 5.5}, "the_same_rise_by_the_structures'_B3LYP-D4_kJ_per_mol": 39.9}, "rates": [{"celsius": 25, "barrier_by_ωB97M-V_kJ_per_mol": 39.2, "log10_of_the_rate_per_second_with_1_mol_per_L_of_etchant": {"ωB97M-V": 5.9, "PBE0-D3(BJ)": 7.4, "r²SCAN-D4": 7.0, "LC-ωPBE-D3(BJ)": 6.4, "ωB97M-V in C-PCM": 7.2}}, {"celsius": 80, "barrier_by_ωB97M-V_kJ_per_mol": 40.4, "log10_of_the_rate_per_second_with_1_mol_per_L_of_etchant": {"ωB97M-V": 6.9, "PBE0-D3(BJ)": 8.2, "r²SCAN-D4": 7.8, "LC-ωPBE-D3(BJ)": 7.3, "ωB97M-V in C-PCM": 8.0}}, {"celsius": 160, "barrier_by_ωB97M-V_kJ_per_mol": 42.3, "log10_of_the_rate_per_second_with_1_mol_per_L_of_etchant": {"ωB97M-V": 7.9, "PBE0-D3(BJ)": 8.9, "r²SCAN-D4": 8.6, "LC-ωPBE-D3(BJ)": 8.2, "ωB97M-V in C-PCM": 8.8}}], "another_path": {"mechanism": "binding first: the metal takes a new group, beside its waters or in place of one, and the bond breaks afterwards", "points": ["the reactants' complex", "saddle 1", "intermediate 1", {"point": "saddle 3", "what": "Between the two ends of its descents, H24 moves from O16 to O5 and H27 moves from O14 to O16.", "unstable_mode_per_cm": "805i", "that_mode_mostly_changes": ["O5–H24", "O16–H24"], "free_energy_at_25_C_kJ_per_mol": {"ωB97M-V": -25.0, "PBE0-D3(BJ)": -17.9, "r²SCAN-D4": -34.6, "LC-ωPBE-D3(BJ)": -29.9, "ωB97M-V in C-PCM": -30.5}, "energy_without_thermal_terms_by_ωB97M-V_kJ_per_mol": -106.6, "centre": "Nb6", "centre's_charge": 1.89, "centre's_neighbours": [{"atoms": "Nb6–O5", "group": "O(Nb), which leaves", "length_ang": 1.97, "bond_order": 0.71, "charge": -0.82, "hydrogen_bonds_accepted": 1}, {"atoms": "Nb6–O7", "group": "O", "length_ang": 1.737, "bond_order": 1.75, "charge": -0.69, "hydrogen_bonds_accepted": 1, "angle_from_the_leaving_atom": 109}, {"atoms": "Nb6–O8", "group": "OH", "length_ang": 1.921, "bond_order": 0.93, "charge": -0.78, "hydrogen_bonds_accepted": 0, "angle_from_the_leaving_atom": 139}, {"atoms": "Nb6–O9", "group": "OH₂", "length_ang": 2.217, "bond_order": 0.33, "charge": -0.71, "hydrogen_bonds_accepted": 0, "angle_from_the_leaving_atom": 78}, {"atoms": "Nb6–O13", "group": "O(P)", "length_ang": 1.975, "bond_order": 0.69, "charge": -0.92, "hydrogen_bonds_accepted": 0, "angle_from_the_leaving_atom": 90}], "other_changing_bonds": [{"atoms": "O5–H24", "length_ang": 1.215, "bond_order": 0.4}, {"atoms": "O14–H27", "length_ang": 1.559, "bond_order": 0.18}, {"atoms": "O16–H24", "length_ang": 1.205, "bond_order": 0.42}, {"atoms": "O16–H27", "length_ang": 1.024, "bond_order": 0.66}]}, {"point": "intermediate 2", "what": "an intermediate with the bond whole, and a new group other than water on the metal", "molecules": "Nb₂H₁₃PO₁₄", "free_energy_at_25_C_kJ_per_mol": {"ωB97M-V": -48.4, "PBE0-D3(BJ)": -22.9, "r²SCAN-D4": -42.2, "LC-ωPBE-D3(BJ)": -45.7, "ωB97M-V in C-PCM": -78.7}, "energy_without_thermal_terms_by_ωB97M-V_kJ_per_mol": -134.6, "centre": "Nb6", "centre's_charge": 1.83, "centre's_neighbours": [{"atoms": "Nb6–O5", "group": "OH(Nb), which leaves", "length_ang": 2.32, "bond_order": 0.23, "charge": -0.83, "hydrogen_bonds_accepted": 0}, {"atoms": "Nb6–O7", "group": "O", "length_ang": 1.732, "bond_order": 1.87, "charge": -0.67, "hydrogen_bonds_accepted": 0, "angle_from_the_leaving_atom": 175}, {"atoms": "Nb6–O8", "group": "OH", "length_ang": 1.98, "bond_order": 0.74, "charge": -0.81, "hydrogen_bonds_accepted": 1, "angle_from_the_leaving_atom": 79}, {"atoms": "Nb6–O9", "group": "OH", "length_ang": 1.937, "bond_order": 0.87, "charge": -0.81, "hydrogen_bonds_accepted": 0, "angle_from_the_leaving_atom": 83}, {"atoms": "Nb6–O13", "group": "O(P)", "length_ang": 2.073, "bond_order": 0.51, "charge": -0.96, "hydrogen_bonds_accepted": 0, "angle_from_the_leaving_atom": 79}, {"atoms": "Nb6–O15", "group": "OH₂", "length_ang": 2.259, "bond_order": 0.31, "charge": -0.73, "hydrogen_bonds_accepted": 0, "angle_from_the_leaving_atom": 84}], "imaginary_modes_counted_as_real_per_cm": ["16i"]}, {"point": "held point 1", "what": "No lower saddle was found for this part, in which Nb6–O5 breaks. In its place this is the structure relaxed with O5–Nb6 held apart, from which DFT falls to the bonded side when it's let go.", "force_left_on_that_bond_eV_per_ang": 0.13, "free_energy_at_25_C_kJ_per_mol": {"ωB97M-V": -16.4, "PBE0-D3(BJ)": -3.2, "r²SCAN-D4": -16.7, "LC-ωPBE-D3(BJ)": -18.3, "ωB97M-V in C-PCM": -28.2}, "energy_without_thermal_terms_by_ωB97M-V_kJ_per_mol": -95.6, "centre": "Nb6", "centre's_charge": 1.89, "centre's_neighbours": [{"atoms": "Nb6–O5", "group": "OH(Nb), which leaves", "length_ang": 3.676, "bond_order": 0, "charge": -0.82, "hydrogen_bonds_accepted": 1}, {"atoms": "Nb6–O7", "group": "O", "length_ang": 1.717, "bond_order": 1.91, "charge": -0.64, "hydrogen_bonds_accepted": 0, "angle_from_the_leaving_atom": 175}, {"atoms": "Nb6–O8", "group": "OH", "length_ang": 1.959, "bond_order": 0.77, "charge": -0.8, "hydrogen_bonds_accepted": 1, "angle_from_the_leaving_atom": 67}, {"atoms": "Nb6–O9", "group": "OH", "length_ang": 1.925, "bond_order": 0.9, "charge": -0.81, "hydrogen_bonds_accepted": 0, "angle_from_the_leaving_atom": 81}, {"atoms": "Nb6–O13", "group": "O(P)", "length_ang": 2.013, "bond_order": 0.59, "charge": -0.94, "hydrogen_bonds_accepted": 0, "angle_from_the_leaving_atom": 72}, {"atoms": "Nb6–O15", "group": "OH₂", "length_ang": 2.263, "bond_order": 0.29, "charge": -0.72, "hydrogen_bonds_accepted": 0, "angle_from_the_leaving_atom": 82}]}, "the products' complex"], "barrier_at_25_C_kJ_per_mol": {"ωB97M-V": 46.1, "PBE0-D3(BJ)": 37.6, "r²SCAN-D4": 43.6, "LC-ωPBE-D3(BJ)": 42.5, "ωB97M-V in C-PCM": 52.3}}, "ways_into_side_wells": [{"from": "intermediate 1", "to": "an intermediate with the bond whole, and a new group other than water on the metal", "point": "saddle 4", "what": "Between the two ends of its descents, Nb6–O14 forms, H24 moves from O16 to O5 and H27 moves from O14 to O16.", "unstable_mode_per_cm": "835i", "that_mode_mostly_changes": ["O5–H24", "O16–H24"], "free_energy_at_25_C_kJ_per_mol": {"ωB97M-V": -22.7, "PBE0-D3(BJ)": -5.9, "r²SCAN-D4": -28.3, "LC-ωPBE-D3(BJ)": -23.8, "ωB97M-V in C-PCM": -28.1}, "energy_without_thermal_terms_by_ωB97M-V_kJ_per_mol": -107.1, "centre": "Nb6", "centre's_charge": 1.82, "centre's_neighbours": [{"atoms": "Nb6–O5", "group": "O(Nb), which leaves", "length_ang": 1.962, "bond_order": 0.76, "charge": -0.81, "hydrogen_bonds_accepted": 1}, {"atoms": "Nb6–O7", "group": "O", "length_ang": 1.746, "bond_order": 1.74, "charge": -0.68, "hydrogen_bonds_accepted": 1, "angle_from_the_leaving_atom": 98}, {"atoms": "Nb6–O8", "group": "OH", "length_ang": 1.921, "bond_order": 0.92, "charge": -0.78, "hydrogen_bonds_accepted": 0, "angle_from_the_leaving_atom": 99}, {"atoms": "Nb6–O9", "group": "OH₂", "length_ang": 2.256, "bond_order": 0.29, "charge": -0.7, "hydrogen_bonds_accepted": 0, "angle_from_the_leaving_atom": 165}, {"atoms": "Nb6–O13", "group": "O(P)", "length_ang": 2.054, "bond_order": 0.57, "charge": -0.94, "hydrogen_bonds_accepted": 1, "angle_from_the_leaving_atom": 93}, {"atoms": "Nb6–O14", "group": "O(P)", "length_ang": 2.468, "bond_order": 0.19, "charge": -1.05, "hydrogen_bonds_accepted": 1, "angle_from_the_leaving_atom": 83}], "other_changing_bonds": [{"atoms": "O5–H24", "length_ang": 1.255, "bond_order": 0.37}, {"atoms": "O14–H27", "length_ang": 1.647, "bond_order": 0.13}, {"atoms": "O16–H24", "length_ang": 1.177, "bond_order": 0.45}]}, {"from": "an intermediate with the bond whole, and a new group other than water on the metal", "to": "an intermediate with the bond whole, and a new group other than water on the metal", "point": "saddle 5", "what": "Between the two ends of its descents, H24 moves from O5 to O16.", "unstable_mode_per_cm": "754i", "that_mode_mostly_changes": ["O16–H24", "O5–H24"], "free_energy_at_25_C_kJ_per_mol": {"ωB97M-V": -6.5, "PBE0-D3(BJ)": 1.4, "r²SCAN-D4": -13.6, "LC-ωPBE-D3(BJ)": -9.2, "ωB97M-V in C-PCM": -5.2}, "energy_without_thermal_terms_by_ωB97M-V_kJ_per_mol": -85.7, "centre": "Nb6", "centre's_charge": 1.82, "centre's_neighbours": [{"atoms": "Nb6–O5", "group": "OH(Nb), which leaves", "length_ang": 2.002, "bond_order": 0.66, "charge": -0.8, "hydrogen_bonds_accepted": 0}, {"atoms": "Nb6–O7", "group": "O", "length_ang": 1.747, "bond_order": 1.74, "charge": -0.68, "hydrogen_bonds_accepted": 1, "angle_from_the_leaving_atom": 97}, {"atoms": "Nb6–O8", "group": "OH", "length_ang": 1.922, "bond_order": 0.92, "charge": -0.78, "hydrogen_bonds_accepted": 0, "angle_from_the_leaving_atom": 97}, {"atoms": "Nb6–O9", "group": "OH₂", "length_ang": 2.258, "bond_order": 0.29, "charge": -0.69, "hydrogen_bonds_accepted": 0, "angle_from_the_leaving_atom": 169}, {"atoms": "Nb6–O13", "group": "O(P)", "length_ang": 2.028, "bond_order": 0.64, "charge": -0.95, "hydrogen_bonds_accepted": 0, "angle_from_the_leaving_atom": 94}, {"atoms": "Nb6–O14", "group": "O(P)", "length_ang": 2.413, "bond_order": 0.21, "charge": -1.06, "hydrogen_bonds_accepted": 1, "angle_from_the_leaving_atom": 84}], "other_changing_bonds": [{"atoms": "O5–H24", "length_ang": 1.176, "bond_order": 0.45}, {"atoms": "O16–H24", "length_ang": 1.253, "bond_order": 0.37}]}], "net_reaction": {"about": "That bond's reaction with the neutral reagent, between separate molecules in the continuum with no explicit water, each at 1 mol/L but for water, which is pure. Against eight measured equilibria, ωB97M-V's net reactions are 28 kJ/mol (109%) too favourable for the four in which HF replaces a borate's OH, and 6 (47%) off on average for the rest.", "smiles": "O=P(O)(O)O + [O]=[Nb]([OH])([OH])[O][Nb](=[O])([OH])[OH] >> O=P(O)(O)[O][Nb](=[O])([OH])[OH] + [O]=[Nb]([OH])([OH])[OH]", "free_energy_at_25_C_kJ_per_mol": {"ωB97M-V": -0.2, "PBE0-D3(BJ)": 1.8, "r²SCAN-D4": 3.5, "LC-ωPBE-D3(BJ)": -1.6, "CCSD(T)": 5.4, "ωB97M-V in C-PCM": 7.2}, "energy_without_thermal_terms_by_ωB97M-V_kJ_per_mol": 1.9}, "other_saddles_or_held_points": {"about": "These are the structures' own B3LYP-D4 energies, with no thermal terms, above the reactants' complex. None is on the paths above.", "list": [{"between": ["intermediate 1", "an intermediate with the bond whole, and a new group other than water on the metal"], "is_a_saddle": true, "energy_kJ_per_mol": -7.2, "changing_bonds_ang": ["O–H 1.14", "O–H 1.30"]}, {"between": ["the reactants' complex", "an intermediate with the bond whole, and a new group other than water on the metal"], "is_a_saddle": true, "energy_kJ_per_mol": 12.1, "changing_bonds_ang": ["Nb–O 2.69"]}]}, "starts_in_the_search": 9825, "series": ["MO(OH)₂–OMO(OH)₂, in which what changes is the element M", "NbO(OH)₂–ONbO(OH)₂ with each etchant"], "structures_ang": {"the separate cluster": ["O -0.742 1.540 -2.140", "Nb -0.980 1.548 -0.426", "O -2.856 1.483 -0.040", "O -0.230 3.146 0.318", "O -0.106 0.009 0.311", "Nb 1.027 -1.538 0.325", "O 2.045 -1.480 -1.072", "O -0.034 -3.133 0.275", "O 2.109 -1.538 1.907", "H -3.551 1.402 -0.714", "H 0.262 3.809 -0.194", "H -0.025 -3.774 -0.455", "H 3.079 -1.475 1.905"], "the reactants' complex": ["O -1.298 0.436 1.568", "Nb -0.577 -1.076 1.060", "O -0.772 -0.806 -0.958", "O -2.623 -2.029 0.667", "O 1.287 -0.654 1.060", "Nb 2.517 0.730 0.497", "O 1.684 2.227 0.135", "O 4.186 0.484 -0.464", "O 3.329 1.060 2.207", "O -2.143 1.256 -1.665", "P -1.693 2.679 -1.174", "O -0.174 2.860 -1.557", "O -2.529 3.735 -1.784", "O -1.779 2.698 0.400", "O 1.730 -0.060 -1.535", "O 0.163 -3.225 0.264", "O -0.724 -2.205 2.636", "H -1.582 0.450 -1.384", "H -1.004 -1.555 -1.529", "H 4.276 0.599 -1.422", "H 3.214 1.862 2.739", "H -2.784 -2.911 1.041", "H 0.522 2.599 -0.871", "H -2.974 -2.044 -0.239", "H 1.805 0.560 -2.278", "H 0.767 -0.308 -1.468", "H -0.402 -3.990 0.457", "H 0.400 -3.303 -0.674", "H -1.241 -1.894 3.396", "H -1.580 1.826 0.875"], "saddle 1": ["O 2.168 1.065 2.954", "Nb 0.697 0.663 2.124", "O -0.383 -0.102 3.537", "O 1.149 1.808 0.301", "O 1.121 -0.856 1.085", "Nb 0.389 -2.182 -0.171", "O -1.448 -1.960 0.432", "O 0.937 -3.686 0.462", "O 2.282 -1.665 -1.316", "O 0.575 0.296 -1.674", "P -0.513 0.721 -2.647", "O -0.232 1.792 -3.640", "O -1.711 1.186 -1.656", "O -1.040 -0.578 -3.388", "O -1.440 0.687 1.083", "O -0.173 -2.616 -2.040", "O -0.137 2.712 2.568", "H -0.078 -0.093 4.457", "H 0.928 1.274 -0.539", "H -1.943 -2.655 0.893", "H 1.988 -0.815 -1.726", "H 0.774 2.697 0.199", "H 3.046 -1.447 -0.756", "H 0.127 3.118 3.411", "H -1.665 -0.267 0.955", "H -1.495 1.049 0.172", "H -2.433 1.672 -2.087", "H 0.371 -3.212 -2.577", "H -1.100 2.822 2.495", "H -0.761 -1.428 -2.909"], "intermediate 1": ["O -3.554 -0.224 -0.863", "Nb -1.843 -0.424 0.022", "O -0.590 -0.016 1.554", "O -1.584 -2.154 -0.146", "O -0.636 0.237 -1.307", "Nb 1.194 0.492 -1.827", "O 1.168 2.391 -2.272", "O 1.238 -0.134 -3.448", "O 3.428 0.850 -1.659", "O 3.231 -2.906 0.400", "P 1.919 -2.225 0.284", "O 1.536 -1.555 1.667", "O 0.787 -3.290 -0.039", "O 1.839 -1.145 -0.809", "O -2.293 1.917 0.488", "O 1.350 1.490 0.383", "O -3.228 -0.603 1.834", "H -0.883 0.392 2.383", "H -0.140 -2.901 -0.097", "H 1.209 3.021 -1.535", "H 3.733 1.764 -1.531", "H -1.503 2.419 0.744", "H 0.699 -0.994 1.666", "H -4.100 -0.997 1.669", "H -4.158 0.523 -0.724", "H -2.703 2.429 -0.228", "H 2.194 1.341 0.835", "H 0.668 1.030 0.935", "H -2.878 -1.031 2.633", "H 3.903 0.302 -1.013"], "saddle 2": ["O 0.014 -2.385 0.615", "Nb -1.602 -0.881 0.279", "O -0.670 -0.883 -1.491", "O -3.240 -0.034 -0.329", "O -0.808 0.509 1.000", "Nb 2.547 0.540 0.204", "O 4.189 0.832 -0.226", "O -2.580 -2.839 -0.808", "O 2.539 0.366 2.118", "O -0.599 3.055 0.670", "P 0.653 3.314 -0.248", "O 1.003 4.839 -0.006", "O 1.806 2.444 0.296", "O 0.414 3.101 -1.704", "O 1.427 0.594 -1.652", "O 2.316 -1.401 -0.106", "O -2.316 -1.768 1.866", "H 1.131 5.099 0.924", "H -3.944 -0.534 -0.771", "H -3.382 -3.188 -0.386", "H 1.704 0.251 2.602", "H -0.737 2.063 0.849", "H 0.929 -2.063 0.334", "H -2.576 -2.701 1.867", "H 0.617 -0.028 -1.645", "H 1.075 1.490 -1.899", "H -0.665 -1.665 -2.064", "H 2.643 -1.806 -0.925", "H -1.981 -3.599 -0.884", "H 0.092 -2.724 1.521"], "the products' complex": ["O -1.631 1.608 2.297", "Nb -0.615 -0.038 2.584", "O 0.862 -1.726 2.372", "O -1.292 -1.504 -1.178", "O 1.102 0.959 2.392", "Nb 0.861 -1.020 -1.529", "O -1.726 -1.149 1.399", "O 2.491 -0.107 -2.015", "O 1.448 -1.965 -0.180", "O -1.247 2.672 -0.084", "P 0.139 2.153 -0.641", "O 1.258 2.632 0.369", "O 0.115 0.610 -0.528", "O 0.360 2.687 -2.011", "O -0.031 0.311 -3.350", "O 0.748 -2.386 -2.898", "O -0.907 -0.451 4.227", "H 1.285 2.042 1.192", "H -2.273 -1.856 1.778", "H -1.549 -2.410 -1.414", "H 1.937 0.523 2.621", "H 0.531 -2.583 2.688", "H -1.465 2.326 0.836", "H -1.530 -1.377 -0.208", "H -0.968 0.159 -3.552", "H 0.036 1.261 -3.085", "H 1.145 -1.870 1.420", "H 0.376 -2.200 -3.774", "H 2.527 0.540 -2.737", "H -1.988 2.160 3.010"], "saddle 3": ["O -2.147 -1.610 1.849", "Nb -1.824 -1.154 0.209", "O -0.011 -2.344 -0.136", "O -2.743 -2.602 -0.703", "O -0.339 0.219 0.651", "Nb 0.342 1.863 -0.193", "O -0.044 1.846 -1.887", "O 0.834 3.655 0.293", "O -1.669 2.488 0.499", "O 2.236 -1.313 -0.842", "P 2.911 -0.271 0.015", "O 4.396 0.005 -0.533", "O 2.169 1.114 -0.149", "O 3.075 -0.588 1.480", "O -1.335 -0.587 -2.108", "O 0.831 -0.303 2.701", "O -3.126 0.315 -0.039", "H -0.110 -3.169 -0.635", "H -2.675 -2.737 -1.661", "H 0.882 3.970 1.211", "H -2.352 1.772 0.347", "H -0.882 0.282 -2.206", "H 4.445 0.137 -1.495", "H 0.187 -0.047 1.714", "H -0.764 -1.229 -2.557", "H 0.876 -1.917 -0.414", "H 1.764 -0.468 2.314", "H 0.519 -1.148 3.066", "H -3.419 0.497 -0.947", "H -2.029 3.323 0.158"], "intermediate 2": ["O -0.699 -0.284 -2.287", "Nb -1.389 -1.019 -0.863", "O -2.566 0.453 -0.276", "O -2.659 -2.246 -1.639", "O 0.002 -0.473 0.509", "Nb 2.184 0.303 0.375", "O 3.774 0.958 0.167", "O 2.335 -1.413 -0.601", "O 2.268 -0.351 2.197", "O -1.315 2.508 0.859", "P 0.112 3.013 0.420", "O 0.272 4.364 1.241", "O 1.182 2.033 0.924", "O 0.225 3.317 -1.036", "O 1.534 1.046 -1.656", "O -2.114 -2.148 1.152", "O 0.074 -2.717 -0.907", "H 0.235 4.273 2.209", "H -3.108 -2.989 -1.209", "H 3.088 -1.568 -1.191", "H 3.044 -0.179 2.752", "H -1.721 1.725 0.372", "H -0.309 -0.387 1.423", "H 1.004 -2.338 -0.834", "H -3.243 0.253 0.390", "H 0.779 0.511 -2.015", "H -2.781 -2.850 1.101", "H -1.422 -2.488 1.743", "H 0.050 -3.273 -1.702", "H 1.164 1.967 -1.617"], "held point 1": ["O -0.809 -2.826 -2.313", "Nb -1.207 -2.244 -0.472", "O -3.016 -1.564 -0.626", "O -1.522 -3.782 0.264", "O -0.840 -1.079 1.162", "Nb 1.947 1.313 0.998", "O 3.288 2.361 0.779", "O 2.522 -0.560 0.966", "O 1.620 1.367 2.895", "O -1.762 1.186 1.642", "P -1.305 2.231 0.581", "O -1.845 3.573 1.239", "O 0.243 2.303 0.585", "O -1.851 2.007 -0.792", "O 1.692 0.946 -1.221", "O -0.679 -0.173 -1.723", "O 1.026 -2.314 -0.365", "H -1.816 4.350 0.654", "H -3.171 -0.674 -0.982", "H 3.461 -0.781 0.851", "H 2.000 2.033 3.488", "H -1.393 0.214 1.455", "H -0.059 -1.204 1.722", "H 1.469 -2.490 -1.209", "H 2.405 0.424 -1.624", "H 0.840 0.481 -1.461", "H -1.206 0.638 -1.463", "H -0.825 -0.306 -2.672", "H 1.587 -1.649 0.132", "H -0.794 -3.779 -2.492"], "saddle 4": ["O -2.081 -2.210 1.932", "Nb -1.437 -1.798 0.380", "O 0.370 -2.572 0.509", "O -2.410 -3.115 -0.673", "O -0.660 0.053 0.864", "Nb -0.187 1.716 -0.063", "O -1.664 1.915 -0.971", "O -0.318 2.939 1.414", "O 0.916 3.437 -1.017", "O 2.465 -1.117 -0.315", "P 2.411 0.457 -0.533", "O 3.653 0.868 -1.236", "O 1.075 0.745 -1.359", "O 2.066 1.176 0.786", "O -0.592 -1.333 -1.843", "O 0.912 -0.128 2.691", "O -3.021 -0.398 -0.368", "H 1.644 -1.583 0.021", "H -2.418 -3.085 -1.643", "H 0.450 3.168 1.962", "H 0.584 4.336 -0.856", "H 0.107 -0.638 -1.839", "H -2.697 0.490 -0.668", "H 0.064 -0.113 1.875", "H -0.199 -2.103 -2.282", "H 0.612 -3.029 1.329", "H 1.611 0.333 2.126", "H 1.207 -1.046 2.816", "H -3.591 -0.741 -1.075", "H 1.128 3.377 -1.964"], "saddle 5": ["O -2.467 -2.261 1.338", "Nb -1.588 -1.611 0.007", "O 0.203 -2.307 0.272", "O -1.972 -2.525 -1.639", "O -0.895 0.264 0.438", "Nb -0.405 1.768 -0.789", "O -1.928 1.865 -1.639", "O -0.440 3.159 0.538", "O 0.556 3.395 -2.026", "O 2.267 -1.067 -0.838", "P 2.127 0.462 -1.246", "O 3.302 0.829 -2.082", "O 0.725 0.593 -1.995", "O 1.837 1.335 -0.009", "O 1.232 -2.291 2.803", "O 0.749 0.324 2.212", "O -3.311 -0.266 -0.622", "H 1.458 -1.495 -0.423", "H -2.671 -3.193 -1.731", "H 0.353 3.424 1.030", "H 1.003 3.131 -2.849", "H 0.724 -2.654 3.547", "H -3.014 0.554 -1.089", "H -0.173 0.244 1.366", "H 2.144 -2.596 2.939", "H 0.550 -2.453 1.186", "H 1.442 0.651 1.582", "H 1.002 -0.596 2.480", "H -3.973 -0.684 -1.196", "H 1.162 4.000 -1.566"]}, "run_times": ["search by a learned potential (OrbMol-v2) plus a model of solvation (30 atoms): 624 s on 32 vCPUs (Intel Xeon).", "convergence of saddles, with the descents to their ends, by B3LYP-D4 in C-PCM water, in PySCF, 11 runs (30 atoms): 382 to 4,034 s each on 16 vCPUs (AMD EPYC, Intel Xeon).", "relaxation of the lowest candidates by B3LYP-D4 in C-PCM water, in PySCF, 11 runs (30 atoms): 261 to 1,266 s each on 16 vCPUs (AMD EPYC, Intel Xeon).", "search by a learned potential (OrbMol-v2) plus a model of solvation, 6 runs (13 to 30 atoms): 95 to 2,124 s each on 16 vCPUs (AMD EPYC, Intel Xeon).", "vibrations by B3LYP-D4 in C-PCM water, in PySCF, 11 runs (30 atoms): 1,181 to 3,210 s each on 32 vCPUs (AMD EPYC, Intel Xeon).", "def2-TZVPD single points in PySCF, in four functionals in SMD water, and in ωB97M-V also in C-PCM and a vacuum, 19 runs (30 atoms): 1,445 to 2,045 s each on 8 vCPUs (AMD EPYC, Intel Xeon).", "relaxation of the lowest candidates by B3LYP-D4 in C-PCM water, in PySCF, 2 runs (13 atoms): 500 to 688 s each on 8 vCPUs (AMD EPYC).", "vibrations by B3LYP-D4 in C-PCM water, in PySCF, 4 runs (13 to 17 atoms): 212 to 284 s each on 16 vCPUs (AMD EPYC).", "relaxation of the lowest candidates by B3LYP-D4 in C-PCM water, in PySCF, 4 runs (8 to 17 atoms): 63 to 276 s each on 4 vCPUs (AMD EPYC, Intel Xeon).", "def2-TZVPD single points in PySCF, in four functionals in SMD water, and in ωB97M-V also in C-PCM and a vacuum, 6 runs (8 to 17 atoms): 134 to 470 s each on 4 vCPUs (AMD EPYC, Intel Xeon).", "search by a learned potential (OrbMol-v2) plus a model of solvation, 2 runs (8 atoms): 161 to 244 s each on 4 vCPUs (AMD EPYC, Intel Xeon).", "vibrations by B3LYP-D4 in C-PCM water, in PySCF, 2 runs (8 atoms): 79 to 127 s each on 4 vCPUs (AMD EPYC)."]}